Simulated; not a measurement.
{"formula": "Sr2YPdO6", "space_group": "Fm-3m", "property": "magnetic ground state among collinear orders", "method": {"name": "r²SCAN", "program": "dft", "known_error": "On oxides and halides that come out as metals without a U in our tests, it told rightly whether a magnet has a net moment or is an antiferromagnet in 25 of 44, and gave moments to 32 of 38 that have no magnetic order. Its competing phases and elements may have used any of our builds. Put on one zero, their energies agreed within 0.13 meV per atom in nine of ten, but about one magnetic run in fifty ended in another state."}, "notes": ["The moments are spins alone, and a site's is that within a sphere whose radius is about 0.4 of its atom's shortest bond.", "Without a U, r²SCAN can turn an insulating oxide or halide with moments into a metal.", "r²SCAN can give a metal moments that are too large, or that the real one lacks, and can choose the wrong order."], "caution": "Some of these results are doubtful; see the notes after them.", "structure": {"cell": {"a": 8.211}, "sites": [["Sr", "8c", 0.25, 0.25, 0.25], ["Y", "4a", 0, 0, 0], ["Pd", "4b", 0.5, 0.5, 0.5], ["O", "24e", 0.2634, 0, 0]], "relaxed_in": "r²SCAN", "starting_structure": "a calculated one from the Alexandria database"}, "values": {"magnetic_order": "ferromagnetic", "kind_of_order_is_decided_in_this_method": true, "net_moment_μB_per_formula_unit": 1.0, "magnetisation_T": 0.084, "site_moments_μB": {"Pd": 0.33, "O": 0.1}, "spin_polarisation_at_fermi_level_percent": -90, "whole_band_gap_of_the_insulating_spin_eV": 2.52, "list_of_orders": [{"order": "parallel spins", "energy_meV_per_magnetic_atom": 0}, {"order": "no moments", "energy_meV_per_magnetic_atom": 6.5}, {"order": "spins opposed in 1/4 of the Pd–Pd pairs at 5.81 Å", "energy_meV_per_magnetic_atom": 17.0}, {"order": "spins opposed in half of the Pd–Pd pairs at 5.81 Å (0.2 μB on Pd)", "energy_meV_per_magnetic_atom": 27}]}, "ground_state": {"method": "r²SCAN", "program": "dft", "energy_above_hull_meV_per_atom": 89}, "notes_on_the_results": {"notes": ["By their coarse meshes of k-points, the list's energies can be several meV off.", "The polarisation is averaged over about 0.1 eV, and is negative since it favours the minority spin.", "This is the lowest state found from nine collinear starts. The list's distances and energies, per Pd, are from rougher runs with fewer k-points, on the structure relaxed from parallel spins. With the full k-points, and relaxed only where that promised a gain, the best other state lies 24 meV per Pd higher.", "The Pd ions lie on a symmetry axis and, by a rough count from the net moment, may have their d level partly filled. Uniform strains that split it led to no clearly lower state, but no run started from a Jahn–Teller distortion that alternates from ion to ion. So r²SCAN could have missed a gap that needs such a distortion, or an order of the orbitals or charges.", "It is a half-metal, with its gap in the majority spin. The polarisation's average reaches an edge of that gap, so the polarisation isn't a half-metal's 100% in the other spin, and the crystal may only be near one."]}}